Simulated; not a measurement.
{"material": "amorphous Al₆₅Ca₁₉Si₁₆ oxynitride with 38% N", "nominal_atomic_percent": {"Al": 28.92, "Ca": 8.45, "N": 21.1, "O": 34.42, "Si": 7.12}, "how_its_cells_were_made": "The learned potential PET-MAD-S 1.6 cooled 6 melts of about 100 atoms (starting temperature 3500 to 4000 K) at 76 to 88 K/ps, with its pressure corrected to DFT's, to 45% of their starting temperature, and then to 300 K in a few ps. VASP, in r²SCAN+rVV10 without spin, then relaxed each glass's atoms and volume at 0 K. Springs kept the hot anions from pairing. So fast a quench leaves more disorder than a real glass has, and the composition may really crystallise or unmix.", "cell": "Number 2 of 6. One cell's values scatter about the glass's.", "atoms_in_the_cell": {"Al": 29, "Ca": 9, "N": 21, "O": 35, "Si": 7}, "structure": {"method": "A learned potential's quench, last relaxed in r²SCAN+rVV10 by our DFT code.", "cubic_cell_side_angstrom": 10.581, "positions_angstrom": {"Al": [[7.09, 8.11, 0.56], [9.15, 7.52, 2.99], [0.65, 0.47, 6.07], [1.07, 5.33, 2.87], [6.13, 3.71, 5.49], [4.07, 9.49, 9.46], [3.67, 7.49, 3.57], [3.54, 10.15, 1.68], [7.05, 2.3, 8.19], [9.54, 1.44, 9.91], [1.38, 0.53, 10.03], [4.75, 7.82, 6.34], [9.53, 7.42, 7.09], [0.32, 9.52, 1.36], [0.83, 3.79, 5.66], [4.99, 2.16, 2.93], [2.48, 7.47, 0.82], [0.9, 8.71, 4.46], [3.68, 4.8, 1.78], [3.67, 10.23, 4.64], [4.82, 6.51, 9.88], [1.28, 3.57, 0.42], [8.65, 0.02, 7.0], [1.69, 6.38, 5.68], [9.3, 0.02, 3.68], [9.79, 9.28, 8.93], [0.87, 4.04, 8.47], [6.45, 8.8, 3.69], [3.63, 5.1, 7.32]], "Ca": [[6.59, 0.27, 1.18], [3.26, 2.02, 7.13], [6.99, 5.42, 8.29], [1.7, 1.76, 3.0], [1.88, 8.17, 8.12], [9.15, 3.43, 3.06], [4.51, 3.26, 9.8], [6.49, 5.89, 2.48], [10.02, 6.34, 0.16]], "N": [[7.33, 3.52, 6.86], [4.32, 4.07, 5.86], [7.41, 10.44, 3.52], [7.71, 7.52, 4.16], [4.29, 5.79, 3.4], [6.97, 0.37, 6.28], [10.22, 10.3, 10.37], [8.32, 8.86, 7.74], [6.54, 7.25, 9.61], [4.07, 0.59, 3.07], [6.28, 2.35, 4.24], [0.68, 2.24, 9.81], [8.63, 5.95, 6.53], [3.21, 6.83, 6.68], [1.87, 4.75, 4.48], [10.22, 9.07, 3.09], [3.48, 7.75, 9.89], [4.74, 8.64, 4.63], [1.83, 10.18, 4.97], [5.37, 1.56, 8.27], [5.35, 9.23, 7.93]], "O": [[2.99, 3.42, 0.79], [7.3, 9.56, 10.09], [8.5, 1.23, 8.42], [8.47, 7.44, 1.35], [1.03, 5.1, 6.87], [7.84, 4.38, 1.43], [10.34, 7.58, 8.7], [9.69, 3.73, 5.28], [9.73, 3.85, 7.97], [4.81, 5.28, 8.6], [6.91, 3.47, 9.64], [5.87, 2.51, 1.34], [3.26, 8.45, 2.11], [0.85, 4.93, 9.97], [4.56, 10.37, 0.29], [2.24, 5.9, 1.64], [0.85, 8.0, 0.7], [0.64, 3.76, 2.07], [2.57, 10.35, 8.94], [6.18, 6.8, 6.41], [0.01, 10.26, 7.59], [6.98, 5.01, 4.57], [1.98, 7.35, 4.13], [1.83, 0.06, 1.21], [10.09, 6.04, 2.97], [3.75, 3.39, 3.19], [6.11, 8.47, 1.96], [0.32, 7.71, 5.94], [8.3, 1.9, 0.56], [9.55, 0.28, 5.45], [10.08, 1.38, 3.0], [1.23, 2.15, 6.11], [4.32, 0.4, 6.08], [2.69, 3.82, 8.25], [4.94, 5.42, 0.7]], "Si": [[6.87, 8.68, 8.7], [6.86, 0.89, 4.71], [8.88, 4.21, 6.63], [3.62, 4.58, 4.4], [7.4, 6.39, 5.38], [7.25, 3.15, 0.62], [5.52, 0.28, 7.2]]}}, "density": {"method": "The volume that VASP's r²SCAN+rVV10 gave after the learned potential's quench.", "known_error": "It was 4% from the measured density (root mean square) in 45 oxide glasses and dense films.", "g_per_cm3": 3.08}, "thermal_conductivity": {"method": "Calculated by the harmonic theory of Allen and Feldman, in r²SCAN+rVV10 without spin, by our plane-wave PAW DFT code. That relaxed the cell's atoms again at its volume, to 0.003 eV/Å, and found its force constants by perturbation theory, at 500 eV and Γ. They were interpolated to 4×4×4 wavevectors, with the long-ranged forces of the Born charges. A mode's diffusivity sums its couplings to the others by the heat flux, and we gave that sum's delta function a Gaussian's standard deviation of 1.5 meV, which is four spacings of the lower half of the modes. The modes have Bose–Einstein statistics, and the structure is frozen at every temperature. Anharmonicity, the long free paths of sound waves, any electrons' heat and a film's interfaces are left out.", "known_error": "It usually reads low, and it failed its check on films. For about 55 bulk oxide glasses at room temperature, it gave a median 0.8 of the measured value, and 0.65 to 1.1 for eight in ten. About a quarter of those were measured as diffusivities, which we multiplied by our own heat capacities. For 19 oxide and nitride films the median was 0.8 too, but that range was 0.5 to 1.6, and it predicted the changes between one laboratory's films no better than assuming none. In–Zn and In–Ga–Zn oxides read 0.45 to 0.75, and no oxide of Hf or Zr could be checked. Other temperatures are nearly unchecked, and the cold values can be much lower still, as Si₃N₄'s was at 100 K.", "at_300_k_w_per_m_k": 1.25, "along_x_y_and_z_at_300_k_w_per_m_k": [1.29, 1.18, 1.27], "by_temperature_w_per_m_k": {"100 K": 0.508, "150 K": 0.792, "200 K": 0.998, "250 K": 1.14, "300 K": 1.25, "400 K": 1.38, "500 K": 1.46, "600 K": 1.51}}, "dielectric_response": {"method": "Perturbation theory in r²SCAN+rVV10 by our DFT code, on a shifted 2×2×2 mesh, with the ions' part from the harmonic modes at Γ. One soft mode can dominate that part in a cell.", "known_error": "These weren't themselves checked against measurements. In 356 oxide cells both constants were a median 2% above those of a method in VASP, whose static constant erred by about 25% against measured oxides. That one was 1.6 to 1.8 times too high for five of nine films with much La or Zr, and only 0.4 to 0.6 of the four highest measured constants, those of Nb₂O₅, SrTa₂O₆, LaLuO₃ and a bismuth borate.", "electronic_dielectric_constant": 3.37, "static_dielectric_constant": 10.7, "mean_born_charges_e": {"Al": 2.63, "Ca": 2.42, "N": -2.28, "O": -2.02, "Si": 2.93}}, "run_times": ["r²SCAN+rVV10 relaxation, perturbation theory with a field and Allen–Feldman sums in our DFT code (101 atoms): 389 s on 16 vCPUs (AMD EPYC)."]}